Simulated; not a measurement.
{"formula": "HfTi3N", "space_group": "Pmn2_1", "property": "surface energy and work function", "of": {"face": "(0 1 0)", "termination": "Hf, with Ti at 0.14 Å beneath it as cut"}, "method": {"name": "r²SCAN on a slab", "program": "dft", "known_error": "In our r²SCAN tests, work functions were 0.2 eV too low on average and up to 0.7 (37 faces of 16 crystals), and five elements' mean surface energies within 21% of measurement; compounds' are untested."}, "notes": ["The surface stress is rough: in our test on one face of a metal, it went from 0.8 to 1.9 N/m with the mesh and the thickness.", "The cut breaks 27.6 Hf–Ti (2.97 to 3.13 Å) and 13.8 Ti–Ti (3.27 Å) bonds per nm², for the two new faces together.", "The slab is bare and stoichiometric. A learned potential (PET-OMat) chose its cut and starting positions, from which r²SCAN relaxed it. A reconstruction may have been missed, and no other thickness was tried.", "The values leave out spin–orbit coupling."], "values": {"surface_energy_J_per_m2": 2.04, "work_function_eV": 3.42, "tensile_surface_stress_averaged_over_directions_N_per_m": 0.9, "outer_atoms_move_out_from_slab_middle_A": {"Hf": -0.04}}, "structure": {"cell": {"a": 5.983, "b": 5.369, "c": 4.84}, "sites": [["Hf", "2a", 0, 0.1543, 0], ["Ti", "2a", 0, 0.8193, 0.4895], ["Ti", "4b", 0.2476, 0.6409, 0.0013], ["N", "2a", 0, 0.4947, 0.2512]], "relaxed_in": "r²SCAN", "starting_structure": "a calculated one from the Alexandria database", "slab": {"atoms": 30, "thickness_A": 16.1, "surface_cell": {"a": 4.84, "b": 5.98, "gamma": 90.0}}}, "ground_state": {"method": "r²SCAN", "program": "dft", "energy_above_hull_meV_per_atom": 53, "magnetic_order": "none"}, "run_times": {"this_property": ["The learned potential PET-OMat, first guess at the structure, which DFT may not use (10 atoms): 13 s on 4 vCPUs (Intel Xeon).", "The learned potential PET-OMat, screening and relaxations of candidate slabs, 3 runs (at most 112 atoms): from 49 s (1 face) to 5.1 min (14 faces) on 16 vCPUs, summing to 7.1 min.", "r²SCAN relaxation in a fixed cell (30 atoms, 56 k-points, cell with vacuum, 5 steps): 3.2 min on 4 vCPUs (Intel Xeon Platinum 8259CL).", "r²SCAN relaxation in a fixed cell, 3 runs (cell with vacuum): from 91 s (30 atoms, 49 k-points, 8 steps) to 5.8 min (60 atoms, 28 k-points, 7 steps) on 16 vCPUs (Intel Xeon), summing to 11 min.", "r²SCAN single point, 4 runs: from 53 s (10 atoms, 1,540 k-points) to 17 min (30 atoms, 110 k-points, cell with vacuum) on 4 vCPUs, summing to 28 min.", "r²SCAN single point, 4 runs: from 27 s (10 atoms, 1,452 k-points) to 5.0 min (60 atoms, 60 k-points, cell with vacuum) on 16 vCPUs (Intel Xeon), summing to 10 min.", "Together these used 9.6 vCPU-hours.", "These runs were for 4 cuts of its faces together."]}}